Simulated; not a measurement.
{"formula": "ReB2", "space_group": "P6_3/mmc", "property": "relaxed structure and ground state", "method": {"name": "vdW-DF-cx", "program": "VASP 6.6.1", "in_general": "The crystal is relaxed with density functional theory in VASP, a plane-wave PAW code, using vdW-DF-cx, a nonlocal van der Waals functional, with spin. DFT starts from a learned potential's guess (PET-MAD or PET-OMat) where that lies near the starting structure, and from the starting structure too where the guess goes far. A few collinear magnetic orders are tried wherever a moment survives, and the relaxation keeps the starting symmetry unless such an order lowers it. All this is at 0 K, for perfectly ordered crystals, without zero-point energy, spin–orbit coupling or a Hubbard U. VASP gives the energies, forces and stresses, and our own optimiser moves the atoms and the cell, with the stress corrected for the finite cutoff."}, "values": {"volume_Å3_per_atom": 9.09, "density_g_per_cm3": 12.66, "formation_energy_eV_per_atom": -0.443, "band_gap_eV": 0.0, "magnetic_order": "none"}, "structure": {"cell": {"a": 2.9, "c": 7.487}, "sites": [["Re", "2c", "1/3", "2/3", 0.25], ["B", "4f", "1/3", "2/3", 0.5482]], "relaxed_in": "vdW-DF-cx", "starting_structure": "a measured one from the Crystallography Open Database", "before_relaxation": {"space_group": "P6_3/mmc", "cell": {"a": 2.9, "c": 7.478}, "sites": [["Re", "2c", "1/3", "2/3", 0.25], ["B", "4f", "1/3", "2/3", 0.548]]}}, "measured": ["Measured at an unlisted temperature: a = 2.900 Å and c = 7.478 Å (Acta Crystallographica, 1962; COD 2310090). The relaxed volume is 0.1% larger. In the measured cell, the relaxed fractional coordinates put every atom within 0.01 Å of its measured place."], "notes_on_the_results": {"notes": ["Relaxed ReB₂: space group P6_3/mmc, 6 atoms in the primitive cell, 9.09 Å³ per atom, 12.66 g/cm³", "Neighbours: Re has 8 B (2 at 2.23 and 6 at 2.26 Å) and 6 Re at 2.90 Å. B has 3 B at 1.82 Å and 4 Re (1 at 2.23 and 3 at 2.26 Å).", "Formation energy: −0.443 eV per atom, from hcp Re (space group P6_3/mmc) and α-rhombohedral B (space group R-3m).", "Magnetism: no moments. No lower state came from starting with parallel spins.", "Band gap (vdW-DF-cx): none, so it is a metal. The density of states at the Fermi level, averaged over about 0.1 eV, is 0.21 per eV per atom."]}, "run_times": {"this_calculation": ["VASP, vdW-DF-cx single point, 4 runs (6 atoms): from 28 s (605 k-points, light settings) to 47 s (1,176 k-points) on 16 vCPUs, summing to 2.6 min.", "The learned potential PET-OMat, finite-difference Hessian to precondition DFT's relaxation, 2 runs (6 atoms): 9 to 10 s each on 4 vCPUs (AMD EPYC).", "VASP, vdW-DF-cx relaxation, 2 runs (6 atoms, 3 steps): 75 s (400 k-points) and 2.9 min (1,176 k-points) on 16 vCPUs (AMD EPYC).", "VASP, vdW-DF-cx single point with band energies (6 atoms, 1,176 k-points, bands at 162 k-points): 59 s on 16 vCPUs (AMD EPYC).", "Together these used 2.1 vCPU-hours."]}}